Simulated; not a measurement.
{"formula": "Zr2Pd2AlSb", "space_group": "I-42d", "property": "Seebeck coefficient against doping and temperature", "of": {"carriers": "holes"}, "method": {"name": "Boltzmann equation at a constant relaxation time, on HSE06's bands with spin–orbit coupling, as our own script fitted them to its levels and r²SCAN's", "program": "The DFT code and BoltzTraP2 26.3.1", "known_error": "In our tests on 16 doped crystals with gaps under 1 eV in r²SCAN, it missed 66 measured coefficients by 20 μV/K in the median, and nine in ten by under 70."}, "notes": ["BoltzTraP2 interpolated the bands from 199 k-points that symmetry leaves distinct, and misses further points near the edges by about 2 meV.", "In an intermetallic compound of a transition metal, HSE06 can make the gap far too wide.", "Each mass is that of one parabolic band with as many holes and the same conductivity or Seebeck coefficient. Those are of the holes alone, and count the undoped crystal's own among them.", "The values without an axis are for grains of all orientations side by side.", "While one sign of carrier conducts, the coefficient depends on how the relaxation time changes with energy, and not on its length. The second set of values has scattering in proportion to the density of states, which in doped crystals missed measurements by more, nearly always falling short, and sometimes had the wrong sign.", "Doping only moves the Fermi level in the static crystal's bands, which is crude at 10²¹ per cm³. Phonon drag and polarons are left out, and whether the crystal can be so doped or so heated isn't calculated.", "The remaining notes are on the crystal's structure and ground state.", "In an intermetallic compound, boride, carbide or silicide of a transition metal, the gap in r²SCAN can be too wide as well as too narrow."], "caution": "Some of these results are doubtful; see the notes after them.", "structure": {"cell": {"a": 6.278, "c": 12.566}, "sites": [["Zr", "8c", 0, 0, 0.2456], ["Pd", "8d", 0.2413, 0.25, 0.125], ["Al", "4a", 0, 0, 0], ["Sb", "4b", 0, 0, 0.5]], "relaxed_in": "r²SCAN", "starting_structure": "a calculated one from the Open Quantum Materials Database"}, "values": {"net_doping_per_cm3": [1e+18, 1e+19, 1e+20, 1e+21], "seebeck_coefficient_microvolt_per_K": {"300 K": [679, 481, 287, 117], "600 K": [705, 562, 365, 172], "900 K": [-209, 358, 396, 202]}, "seebeck_coefficient_with_scattering_by_density_of_states_microvolt_per_K": {"300 K": [606, 408, 221, 85], "600 K": [423, 508, 316, 136], "900 K": [-446, -98, 344, 168]}, "seebeck_coefficient_by_axis_microvolt_per_K": {"a": {"300 K": [688, 490, 296, 122], "600 K": [717, 565, 368, 172], "900 K": [-153, 392, 396, 199]}, "c": {"300 K": [642, 445, 251, 93], "600 K": [646, 546, 350, 172], "900 K": [-366, 206, 398, 214]}}, "conductivity_over_relaxation_time_1e18_per_ohm_m_s": {"300 K": [0.017, 0.17, 1.7, 16], "600 K": [0.016, 0.15, 1.5, 14], "900 K": [0.14, 0.17, 1.3, 12]}, "conductivity_over_relaxation_time_by_axis_1e18_per_ohm_m_s": {"a": {"300 K": [0.02, 0.2, 2.0, 21], "600 K": [0.02, 0.19, 1.9, 19], "900 K": [0.16, 0.21, 1.7, 16]}, "c": {"300 K": [0.01, 0.1, 1.0, 7.1], "600 K": [0.008, 0.075, 0.74, 6.5], "900 K": [0.11, 0.097, 0.63, 5.9]}}, "undoped_seebeck_coefficient_microvolt_per_K": {"600 K": -374, "900 K": -286}, "undoped_seebeck_coefficient_with_scattering_by_density_of_states_microvolt_per_K": {"600 K": -649, "900 K": -456}, "undoped_seebeck_coefficient_by_axis_microvolt_per_K": {"a": {"600 K": -306, "900 K": -237}, "c": {"600 K": -560, "900 K": -414}}, "undoped_conductivity_over_relaxation_time_1e18_per_ohm_m_s": {"600 K": 0.0064, "900 K": 0.16}, "undoped_conductivity_over_relaxation_time_by_axis_1e18_per_ohm_m_s": {"a": {"600 K": 0.007, "900 K": 0.17}, "c": {"600 K": 0.0051, "900 K": 0.13}}, "undoped_carriers_of_each_sign_per_cm3": {"600 K": 1e+17, "900 K": 2.8e+18}, "fermi_level_below_the_valence_band_top_eV": {"300 K": [-0.13, -0.07, -0.01, 0.08], "600 K": [-0.33, -0.21, -0.09, 0.05], "900 K": [-0.45, -0.36, -0.19, 0.01]}, "conductivity_mass_in_electron_masses": {"300 K": [1.7, 1.7, 1.7, 1.8], "600 K": [1.8, 1.8, 1.9, 1.9], "900 K": [2.1, 2.1, 2.1, 2.3]}, "seebeck_mass_in_electron_masses": {"300 K": [4.2, 4.2, 4.3, 4.4], "600 K": [4.0, 4.0, 4.0, 3.8], "900 K": [3.5, 3.5, 3.4, 3.3]}, "highest_power_factor_over_relaxation_time_1e10_W_per_m_K2_s": {"300 K": 23, "600 K": 43, "900 K": 51}, "doping_at_that_power_factor_per_cm3": {"300 K": 7e+20, "600 K": 1e+21, "900 K": 1e+21}, "seebeck_coefficient_at_that_power_factor_microvolt_per_K": {"300 K": 140, "600 K": 172, "900 K": 202}, "gap_of_these_bands_eV": 0.79}, "ground_state": {"method": "r²SCAN", "program": "dft", "energy_above_hull_meV_per_atom": 18, "magnetic_order": "none"}, "notes_on_the_results": {"notes": ["The bands are r²SCAN's, corrected by a fit to HSE06's own levels at 35 k-points. Near the edges the fit misses a point that is left out of it by about 2 meV, on average.", "The bands have a gap of 0.79 eV, against a gap of 0.66 eV in r²SCAN with spin–orbit coupling. HSE06 was made self-consistent on a thin k-mesh, which can widen a narrow gap by about 0.05 eV.", "Within 0.3 eV of their top, the valence bands have maxima at Γ (one valley, shared by 2 bands), at the zone-boundary point k = (0, 0, 1) (one valley, shared by 2 bands, 0.04 eV lower) and at Γ (one valley, 0.10 eV lower). Here k is in the reciprocal axes of the conventional cell. Valleys with a barrier of under 15 meV between them count as one.", "The undoped crystal's own electrons and holes change the coefficient by 10 μV/K or more up to 10¹⁸ per cm³ at 600 K and up to 10¹⁹ at 900 K, and the second set's often at heavier doping and lower temperature too. Those values, of which some even have their sign reversed, hang on the gap, and on giving electrons and holes the same relaxation time.", "The undoped values hang on the gap, and the coefficient above all on the assumption that electrons and holes have the same relaxation time. At 300 K the gap is too wide for the sums to give them.", "The highest power factor is sought among the dopings of 10¹⁷ to 10²¹ per cm³ that give the coefficient the carriers' own sign, and leave the Fermi level within 0.5 eV of the gap. At 600 and 900 K it is still rising at one of those limits."]}, "run_times": {"this_property": ["r²SCAN+SOC single point with band energies, 7 runs (12 atoms, 75 k-points): from 9 s (bands at 7 k-points) to 83 s (bands at 83 k-points) on 16 vCPUs, summing to 3.9 min.", "Gaussian-process model of a hybrid's correction to the bands, 3 runs: 2 s each on 4 vCPUs (AMD EPYC), summing to 6 s.", "HSE06+SOC single point with band energies, 2 runs (12 atoms, 16 k-points, light settings): 4.9 min (bands at 12 k-points) and 5.7 min (bands at 18 k-points) on 16 vCPUs (Intel Xeon).", "BoltzTraP2, band interpolation and Boltzmann transport (12 atoms, 24 bands, 199 irreducible k-points): 6 s on 4 vCPUs (AMD EPYC).", "BoltzTraP2, band interpolation and search for valleys (12 atoms, 24 bands, 199 irreducible k-points): 3 s on 4 vCPUs (AMD EPYC).", "Together these used 3.9 vCPU-hours."]}}